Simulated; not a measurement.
{"formula": "Ca2RuPdN", "space_group": "P4/mmm", "property": "orbital make-up of the electronic states", "method": {"name": "r²SCAN, with Löwdin's projections of the states", "program": "our DFT code", "known_error": "In our tests on 61 crystals, our DFT code and VASP agreed within 0.05 eV on a centre and 1 point on a share nine times in ten, but another choice of orbitals often changes a share by 10 to 60% of itself, and typically moves a centre by 0.1 eV, or by 0.3 for an early metal's d and 0.7 for a metal's p."}, "notes": ["Our DFT code projects the states on free atoms' orbitals, made orthogonal by Löwdin's method, and our own script averages over energy, so counts and shares are approximate.", "A shell's centre is the mean energy of the middle 80% of its filled states, over all its element's atoms, and its marks are the means around their 10% and 90% points. Its count includes its share of the bonds, so a formally empty shell has one too.", "What a shell has below the lowest energy that is counted, as in the 2s bands of N, O and F, is left out, so its count can be short.", "Energies are from the Fermi level, and states are counted down to −12 eV. A shell may have gaps between its marks, so its centre is a mean and needn't be a level. Weight in a distant band can pull a mark far out, and the centre too.", "Densities of states are of both spins, and are converged to about 5%, except beside narrow peaks and in dips. Those at the Fermi level are averaged over about 0.1 eV, so beside a steep edge they take in its tail.", "The rest of the states lies in shells that aren't named, such as most elements' outer s, or in no orbital, as between the atoms. Most metals' empty p shells aren't projected on, so their neighbours' counts and shares take in part of that weight.", "The empty d shell of Ca is projected on for the shares, and not for the counts.", "The d shell of Ca is wide enough to take in part of the neighbours' states, so its weight at the Fermi level can be too high."], "values": {"filled_shells": {"Ru 4d": {"electrons_per_atom": 7.2, "centre_eV": -2.1, "lower_mark_eV": -5.4, "upper_mark_eV": -0.7}, "Pd 4d": {"electrons_per_atom": 9.7, "centre_eV": -2.43, "lower_mark_eV": -2.9, "upper_mark_eV": -1.7}, "N 2p": {"electrons_per_atom": 4.3, "centre_eV": -4.58, "lower_mark_eV": -6.4, "upper_mark_eV": -2.1}}, "states_at_the_fermi_level_per_eV_per_atom": 0.41, "mean_states_per_eV_per_atom_in_ranges_from_the_fermi_level": {"−1.5 to 0 eV": 0.78, "−0.3 to 0 eV": 0.42, "0 to 0.3 eV": 0.44, "0 to 1.5 eV": 0.4}, "shares_at_the_fermi_level_percent": {"Ru 4d": 37, "Ca 3d": 22, "N 2p": 10, "Pd 4d": 9, "the rest": 22}, "states_at_the_fermi_level_per_eV_per_atom_of_its_element": {"Ca 3d": 0.23, "Ru 4d": 0.75, "Pd 4d": 0.19, "N 2p": 0.2}}, "structure": {"cell": {"a": 4.915, "c": 3.764}, "sites": [["Ca", "2e", 0, 0.5, 0.5], ["Ru", "1a", 0, 0, 0], ["Pd", "1c", 0.5, 0.5, 0], ["N", "1b", 0, 0, 0.5]], "relaxed_in": "r²SCAN", "starting_structure": "a calculated one from the Alexandria database"}, "ground_state": {"method": "r²SCAN", "program": "our DFT code", "energy_above_hull_meV_per_atom": 105, "magnetic_order": "none"}, "notes_on_the_results": {"notes": ["Within 1.5 eV of the Fermi level the density of states, per eV and atom and averaged over about 0.1 eV, is highest (1.77) at −1.30 eV. It stays above half of that from −1.68 to −1.02 eV, which reaches beyond those 1.5 eV. Within 1.5 eV of the Fermi level it is lowest (0.25) at the upper end of that range."]}, "run_times": {"this_property": ["Our DFT code, r²SCAN single point with density of states, 2 runs (5 atoms, 490 k-points, 3,528-point k-mesh for the density of states): 46 to 55 s each on 4 vCPUs (Intel Xeon).", "Of these, the runs added for the analysis of the shells (methods run: r²SCAN) used 3.1 vCPU-minutes.", "Of these, the runs added for the analysis of the Fermi level (methods run: r²SCAN) used 3.7 vCPU-minutes.", "A calculation may also rest on runs that weren't added for it."]}}